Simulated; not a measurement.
{"formula": "TlScSe2", "space_group": "R-3m", "property": "lattice thermal conductivity", "of": {"temperature_K": 300}, "method": {"name": "the phonons' Boltzmann equation with three-phonon, four-phonon and isotope scattering, and wave-like tunnelling between branches, on forces from r²SCAN+rVV10", "program": "The DFT code, phono3py 4.13 and FourPhonon 1.3, with our own scripts for the force constants", "known_error": "In our test of r²SCAN near 300 K on 7 crystals with such strongly damped phonons, it was typically a factor of 1.4 from the measured value, and mostly too low."}, "notes": ["The crystal is taken as perfectly ordered, and any mixing of its elements on one kind of site, as in a solid solution, would usually lower the conductivity, and greatly if their masses differ widely.", "The conductivity is a mean over directions, for the perfect lattice as it is at 0 K, whether or not that survives to this temperature.", "The force constants were fitted to the forces in 108 randomly displaced supercells, with Born charges found by perturbation theory with r²SCAN.", "The strongest bonds set the cubic forces' share, which says little of a loosely held atom.", "The carriers' medians are weighted by the heat that each mode carries, and that of the free path needn't be the product of the other two. These medians follow whichever modes still carry the heat, so more scattering can raise them.", "Branches are counted from the lowest at each wavevector.", "The phonons' mesh has 3,969 wavevectors, and a listed mode's share of the heat is that of all its equivalent wavevectors together. The modes nearest Γ also stand for the longer waves that the mesh misses, so their shares, and those of the lowest frequencies, depend on the mesh. The four-phonon rates are sampled at random, so the lifetime and share of a mode that is scattered mostly that way can be far off.", "Tunnelling between branches is in the conductivity, and is left out of the shares of the heat and of the medians.", "Wavevectors q are in the reciprocal axes of the conventional cell.", "The vibrations are calculated without spin–orbit coupling, which can shift them with such heavy atoms.", "The remaining notes are on the crystal's structure and ground state.", "Without spin–orbit coupling, a narrow gap in r²SCAN+rVV10 of a compound of Sb, Te, Hg or Tl can be too wide as well as too narrow.", "With spin–orbit coupling a gap in r²SCAN+rVV10 is usually too narrow, so it needn't be nearer the real one than the gap without."], "caution": "Some of these results are doubtful; see the notes after them.", "values": {"conductivity_W_per_m_K": 1.7, "conductivity_by_axis_W_per_m_K": {"a": 1.9, "b": 1.9, "c": 1.4}, "isotopically_pure_conductivity_W_per_m_K": 1.8, "conductivity_in_100_nm_grains_W_per_m_K": 1.4, "conductivity_by_axis_within_one_100_nm_grain_W_per_m_K": {"a": 1.6, "b": 1.6, "c": 0.78}, "frequency_below_which_heat_is_carried_in_100_nm_grains_cm-1": {"50%": 92, "90%": 236}, "percent_of_heat_by_the_lowest_three_branches_in_100_nm_grains": 36, "lattice_thermal_diffusivity_mm2_per_s": 1.1, "isochoric_heat_capacity_MJ_per_m3_K": 1.56, "heat_carriers": {"median_free_path_nm": 5.0, "median_speed_km_per_s": 2.0, "median_lifetime_ps": 2.8, "percent_of_heat_capacity_that_carries_half_the_heat": 3.3}, "frequency_below_which_heat_is_carried_cm-1": {"50%": 51, "90%": 222}, "percent_of_heat_by_frequency_cm-1": {"0 to 25": 34, "25 to 50": 16, "50 to 75": 5, "75 to 100": 11, "100 to 125": 10, "125 to 150": 3, "150 to 175": 0, "175 to 200": 4, "200 to 225": 6, "225 to 250": 6, "over 250": 4}, "percent_of_heat_by_branch": {"1": 17, "2": 14, "3": 18, "4": 6, "5": 11, "6": 10, "7 to 12": 24}, "modes_that_carry_the_most_heat": [{"branch": 3, "at": "q = (0, 0, 1/3)", "equivalent_wavevectors": 2, "frequency_cm-1": 18, "speed_km_per_s": 3.7, "lifetime_ps": 180, "percent_of_heat": 6.2}, {"branch": 1, "at": "q = (0, 1/21, 1/3)", "equivalent_wavevectors": 6, "frequency_cm-1": 14, "speed_km_per_s": 2.0, "lifetime_ps": 120, "percent_of_heat": 3.0}, {"branch": 3, "at": "q = (1/21, 0, 0)", "equivalent_wavevectors": 6, "frequency_cm-1": 17, "speed_km_per_s": 3.5, "lifetime_ps": 33, "percent_of_heat": 2.7}, {"branch": 2, "at": "q = (1/21, 0, 1/3)", "equivalent_wavevectors": 6, "frequency_cm-1": 14, "speed_km_per_s": 2.1, "lifetime_ps": 87, "percent_of_heat": 2.3}, {"branch": 3, "at": "q = (0, 1/21, 1/3)", "equivalent_wavevectors": 6, "frequency_cm-1": 23, "speed_km_per_s": 3.3, "lifetime_ps": 34, "percent_of_heat": 2.2}, {"branch": 2, "at": "q = (1/21, 0, 0)", "equivalent_wavevectors": 6, "frequency_cm-1": 10, "speed_km_per_s": 2.2, "lifetime_ps": 58, "percent_of_heat": 1.9}, {"branch": 1, "at": "q = (1/21, 1/21, 1/3)", "equivalent_wavevectors": 12, "frequency_cm-1": 18, "speed_km_per_s": 2.1, "lifetime_ps": 39, "percent_of_heat": 1.6}, {"branch": 2, "at": "q = (1/21, 1/21, 1/3)", "equivalent_wavevectors": 12, "frequency_cm-1": 19, "speed_km_per_s": 2.1, "lifetime_ps": 35, "percent_of_heat": 1.5}], "heat_capacity_weighted_anharmonic_linewidth_percent_of_frequency": 4.1, "cubic_forces_at_classical_thermal_displacements_percent_of_harmonic": 21, "four_phonon_percent_of_heat_carrying_phonons_scattering": 24, "tunnelling_percent_of_conductivity": 6}, "structure": {"cell": {"a": 3.931, "c": 22.995}, "sites": [["Tl", "3a", 0, 0, 0], ["Sc", "3b", 0, 0, 0.5], ["Se", "6c", 0, 0, 0.232]], "relaxed_in": "r²SCAN+rVV10", "starting_structure": "a calculated one from the Materials Project"}, "ground_state": {"method": "r²SCAN+rVV10", "program": "dft", "energy_above_hull_meV_per_atom": 0, "magnetic_order": "none"}, "notes_on_the_results": {"notes": ["The conductivity would be 36% higher without four-phonon scattering, and 1% lower in the relaxation-time approximation.", "Our own correction for the longest sound waves, which phono3py's mesh samples poorly, gives 9% of the conductivity.", "The grains' walls are taken to scatter every phonon. The conductivity in grains includes 0.10 W/(m K) of tunnelling, which was calculated again with the walls' scattering added to the modes' widths. The values by axis within one grain include tunnelling.", "Tunnelling isn't calculated again for the mean values without four-phonon scattering and with one isotope of each element, but is held at 0.10 W/(m K).", "By the fitted force constants, the lowest optical mode at Γ is 48 cm⁻¹, moving the atoms mostly perpendicular to c, with 50% of its kinetic energy on Tl, 38% on Se and 12% on Sc; and the lowest mode of the waves that double the cell, at q = (0, 0, 3/2), is 33 cm⁻¹, moving the atoms mostly perpendicular to c, with 99% of its kinetic energy on Tl. Under 40 cm⁻¹ the fit can be off by tens of cm⁻¹, and can hide a weak instability. A mode can be low because its atoms are heavy, so these shares needn't show which atom is held most loosely.", "At 300 K its phonons are strongly damped. Heat then also shifts their frequencies, which is left out, and can change the value by a third or more.", "A separate calculation of its harmonic spectrum, by frozen waves, found no imaginary mode at its own wavevectors."]}, "run_times": {"this_property": ["Drawing of randomly displaced supercells: 1 s on 4 vCPUs (AMD EPYC).", "r²SCAN+rVV10 single point, 56 runs: from 7 s (28 atoms, 10 k-points) to 23 s (32 atoms, 24 k-points) on 16 vCPUs (AMD EPYC), summing to 11 min.", "r²SCAN+rVV10 single point, 56 runs: from 14 s (20 atoms, 12 k-points) to 51 s (24 atoms, 12 k-points) on 4 vCPUs (AMD EPYC), summing to 18 min.", "r²SCAN DFPT permittivity and Born charges with their ground state (4 atoms, 256 k-points, further k-points of its own for the field's response): 58 s on 4 vCPUs (AMD EPYC).", "phono3py and FourPhonon, phonon Boltzmann transport with three-phonon scattering and randomly sampled four-phonon processes, after a fit of force constants to given forces (4 atoms, 3,969 three-phonon q-points): 4.4 min on 16 vCPUs (Intel Xeon).", "Together these used 5.5 vCPU-hours."]}}